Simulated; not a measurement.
{"series": "CH3C(CH)N*, on the clean faces of conductors", "what_changes": "the face", "about": "These values are gathered from the members' own records, and the series may have further members that aren't given here. A pair of members is compared in the methods that have both. The methods disagree on it if two put it in opposite orders, each by more than any stated margin, and it's otherwise too close to tell if one is within that margin. Signs are counted likewise. A percentage is null where the mean size is within the margin. Agreement between methods doesn't show that they're right.", "quantities": [{"quantity": "the energy of 3 CH4(g) + NH3(g) → CH3C(CH)N* + 5.5 H2(g), in eV", "methods_and_checks": ["Plane-wave PAW DFT. rev-vdW-DF2 made the structures and vibrations, from starts that learned potentials proposed, and r²SCAN+rVV10, optB88-vdW and RPBE are single points on those structures. optB88-vdW is close kin to rev-vdW-DF2, so their agreement shows little, and RPBE has no dispersion, so it binds large fragments too weakly. A star marks what is adsorbed. Each fragment is alone in its cell on a clean face, where a film that grows is crowded and rough. Energies are electronic, with no zero-point energy unless they say so. Against 9 binding energies of H, O and small molecules on Ru, Rh and Ir, derived from measurements, the mean absolute error was 0.33 eV (29% of the mean size) in rev-vdW-DF2, 0.49 (43%) in r²SCAN+rVV10, 0.33 (29%) in optB88-vdW and 0.29 (25%) in RPBE. In rev-vdW-DF2, all of them were too strong. RPBE's error is mostly that of NH₃ and two alkanes, which it binds too weakly or not at all. In rev-vdW-DF2, 7 differences between them of over 0.2 eV (0.61 on average) were 25% off, and 100% had the right sign. So rev-vdW-DF2 missed our pass mark (0.2 eV and 25%, with differences under 50% off and 85% right in sign). Trends between faces are barely tested. No measured case had a halogen, a precursor or a large ligand, or was on Mo or a compound."], "members": [{"member": "Al₃Ta(110)", "rev-vdW-DF2": 2.51, "r²SCAN+rVV10": 3.01, "optB88-vdW": 2.38, "RPBE": 3.76}, {"member": "Co(0001)", "rev-vdW-DF2": 2.71, "r²SCAN+rVV10": 3.21, "optB88-vdW": 2.75, "RPBE": 4.33}, {"member": "CoSi(100)", "rev-vdW-DF2": 2.87, "r²SCAN+rVV10": 3.22, "optB88-vdW": 2.82, "RPBE": 4.23}, {"member": "CoSi₂(110)", "rev-vdW-DF2": 2.21, "r²SCAN+rVV10": 2.47, "optB88-vdW": 2.16, "RPBE": 3.58}, {"member": "CoSi₂(111)", "rev-vdW-DF2": 2.74, "r²SCAN+rVV10": 3.02, "optB88-vdW": 2.7, "RPBE": 4.02}, {"member": "Cu(111)", "rev-vdW-DF2": 4.48, "r²SCAN+rVV10": 4.58, "optB88-vdW": 4.45, "RPBE": 5.88}, {"member": "Mo(110)", "rev-vdW-DF2": 1.01, "r²SCAN+rVV10": 1.31, "optB88-vdW": 0.99, "RPBE": 2.42}, {"member": "Mo(111)", "rev-vdW-DF2": 1.16, "r²SCAN+rVV10": 1.47, "optB88-vdW": 1.19, "RPBE": 2.68}, {"member": "Mo(321)", "rev-vdW-DF2": 1.01, "r²SCAN+rVV10": 1.3, "optB88-vdW": 0.97, "RPBE": 2.47}, {"member": "Mo₃Si(110)", "rev-vdW-DF2": 2.29, "r²SCAN+rVV10": 2.75, "optB88-vdW": 2.26, "RPBE": 3.69}, {"member": "Ni(111)", "rev-vdW-DF2": 2.92, "r²SCAN+rVV10": 3.25, "optB88-vdW": 2.95, "RPBE": 4.47}, {"member": "NiAl(110)", "rev-vdW-DF2": 3.13, "r²SCAN+rVV10": 3.42, "optB88-vdW": 3.06, "RPBE": 4.56}, {"member": "NiSi(010)", "rev-vdW-DF2": 2.46, "r²SCAN+rVV10": 2.69, "optB88-vdW": 2.39, "RPBE": 3.78}, {"member": "W(110)", "rev-vdW-DF2": 0.75, "r²SCAN+rVV10": 0.94, "optB88-vdW": 0.77, "RPBE": 2.15}, {"member": "hexagonal MoSi₂(10-11)", "rev-vdW-DF2": 2.21, "r²SCAN+rVV10": 2.57, "optB88-vdW": 2.13, "RPBE": 3.76}, {"member": "θ-CuAl₂(101)", "note": "It moves an atom of the slab by 0.76 Å, so it doesn't simply lie on the face as that was cut.", "rev-vdW-DF2": 2.57, "r²SCAN+rVV10": 2.95, "optB88-vdW": 2.41, "RPBE": 4.0}], "agreement": {"margin": 0.05, "all methods but RPBE": {"on_each_member's_sign": {"agree": 16, "disagree": 0}, "on_each_pair's_order": {"agree": 109, "disagree": 2, "too_close_to_tell": 9}}, "all methods": {"on_each_member's_sign": {"agree": 16, "disagree": 0}, "on_each_pair's_order": {"agree": 105, "disagree": 4, "too_close_to_tell": 11}}, "r²SCAN+rVV10 against rev-vdW-DF2": {"on_each_member's_sign": {"agree": 16, "disagree": 0}, "on_each_pair's_order": {"agree": 110, "disagree": 2, "too_close_to_tell": 8}, "mean_difference": 0.321, "mean_absolute_difference_as_percent_of_the_mean_size": 13.9, "mean_absolute_difference_in_changes_between_members_as_percent_of_their_mean_size": 11.5}, "optB88-vdW against rev-vdW-DF2": {"on_each_member's_sign": {"agree": 16, "disagree": 0}, "on_each_pair's_order": {"agree": 113, "disagree": 0, "too_close_to_tell": 7}, "mean_difference": -0.0406, "mean_absolute_difference_as_percent_of_the_mean_size": 2.4, "mean_absolute_difference_in_changes_between_members_as_percent_of_their_mean_size": 6.0}, "RPBE against rev-vdW-DF2": {"on_each_member's_sign": {"agree": 16, "disagree": 0}, "on_each_pair's_order": {"agree": 110, "disagree": 2, "too_close_to_tell": 8}, "mean_difference": 1.42, "mean_absolute_difference_as_percent_of_the_mean_size": 61.4, "mean_absolute_difference_in_changes_between_members_as_percent_of_their_mean_size": 11.0}}}]}